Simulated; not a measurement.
{"formula": "Pr3Rh4Sn13", "space_group": "Pm-3n", "property": "Bader charges", "method": {"name": "r²SCAN, with Bader's analysis of the density", "program": "our DFT code", "known_error": "In our tests on ten compounds of lanthanides with 4f in the core, our DFT code's charge on the lanthanide was 0.03 to 0.08 e higher than VASP's, and no other element's differed by more."}, "notes": ["Sites are numbered by element in the order of the structure's list, and are given only where an element's atoms differ by 0.05 e or more.", "A Bader charge is not an oxidation state: in a salt it's usually smaller, and in an alloy it also counts how the atoms share the space.", "Our own script averages the atoms' charges, and gives any maximum of the density on a bond between two like atoms of a non-metal or metalloid to those atoms.", "Electrons between the atoms, as in an electride, count as an atom's unless the density has a maximum there.", "The values leave out spin–orbit coupling.", "The remaining notes are on the crystal's structure and ground state.", "Pr is calculated as trivalent, with its 4f electrons held in the core, so their moment and levels are left out. Its PAW file is pslibrary's, regenerated with an added f projector that was set by agreement with VASP.", "The ground state's values with spin–orbit coupling are our DFT code's without it, plus the changes that VASP finds in r²SCAN, since our DFT code can't add it with our PAW files that hold 4f electrons in the core."], "structure": {"cell": {"a": 9.773}, "sites": [["Pr", "6c", 0.25, 0, 0.5], ["Rh", "8e", 0.25, 0.25, 0.25], ["Sn", "2a", 0, 0, 0], ["Sn", "24k", 0, 0.1535, 0.3057]], "relaxed_in": "r²SCAN", "starting_structure": "a calculated one from the Materials Project"}, "values": {"mean_charges_e": {"Pr": 1.49, "Rh": -1.03, "Sn": -0.03}, "charges_of_unlike_sites_e": {"Sn1": -0.18, "Sn2": -0.01}, "mean_basin_volumes_Å3": {"Pr": 21.4, "Rh": 20.8, "Sn": 24.6}}, "ground_state": {"method": "r²SCAN", "program": "our DFT code", "energy_above_hull_meV_per_atom": 0, "magnetic_order_without_4f_moments": "none"}, "run_times": {"this_property": ["Our DFT code, r²SCAN single point with Bader charges (40 atoms, 5×5×5 k-mesh): 61 s on 16 vCPUs (Intel Xeon)."]}}